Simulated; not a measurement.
{"formula": "Hf5Sn3", "space_group": "P6_3/mcm", "property": "relaxed structure and formation energy", "method": {"name": "r²SCAN", "program": "dft", "known_error": "On alloys and other crystals with few anions or none in our tests, it missed measured formation enthalpies by 0.05 eV per atom and volumes by 1.5% on average. Its competing phases and elements may have used one too. Put on one zero, their energies agreed within 0.13 meV per atom in nine of ten, but about one magnetic run in fifty ended in another state."}, "notes": ["A learned potential took the relaxation's first steps, and DFT finished it. No distortion of lower symmetry was looked for, except any that an order of spins or orbitals brings, so the crystal may be unstable against one.", "The values with spin–orbit coupling rest on a further run, with no atom moved. All the others leave it out.", "The hull is built from a list of measured and predicted phases of these elements, in the same method. Most of those were relaxed by a learned potential and then loosely by DFT, which in a few left the potential's cell as it was.", "In our tests the cohesive energies of 22 transition metals missed by 0.4 eV per atom on average, and a compound carries its elements' errors in proportion.", "The states at the Fermi level are averaged over about 0.1 eV.", "A label such as Hf1 counts that element's sites, in the structure's order.", "The formation energy is relative to hcp Hf and grey Sn.", "Our list of phases has no other structure of this formula, so none was compared.", "r²SCAN puts grey tin, the reference for Sn, about 0.1 eV per atom too far below white tin, the metal (against the real difference in Mehl et al., arXiv:2010.07168). So a metal's formation energy can be about 0.1 eV too high for each Sn atom, as our fit to measured intermetallics also finds, with a wide scatter. That changes its energy above the hull only where elemental Sn is a competing phase."], "values": {"formation_energy_eV_per_atom": -0.433, "energy_above_hull_meV_per_atom": 0, "cohesive_energy_eV_per_atom": 5.63, "band_gap_eV": 0.0, "states_at_fermi_level_per_eV_per_atom": 0.45, "unenhanced_sommerfeld_coefficient_mJ_per_K2_per_mol_of_atoms": 1.07, "density_g_per_cm3": 11.87, "volume_Å3_per_atom": 21.82, "magnetic_order": "none", "formation_energy_with_spin_orbit_eV_per_atom": -0.435, "band_gap_with_spin_orbit_eV": 0.0, "states_at_fermi_level_with_spin_orbit_per_eV_per_atom": 0.48, "dimensions_of_bonding": 3, "is_polar": false, "nearest_neighbours_Å": {"Hf–Hf": 2.85, "Hf–Sn": 2.89}, "neighbours": {"Hf1": "8 Hf (2 at 2.85 and 6 at 3.54 Å) and 6 Sn at 2.96 Å", "Hf2": "5 Sn (2 at 2.89, 1 at 3.04 and 2 at 3.11 Å) and 10 Hf (4 at 3.52, 4 at 3.54 and 2 at 3.58 Å)", "Sn": "9 Hf at 2.89 to 3.11 Å and 2 Sn at 3.38 Å"}, "lowest_mixture_of_other_formulas": [{"formula": "Hf20Sn13", "space_group": "P2/m", "share_of_atoms": 0.868, "formation_energy_eV_per_atom": -0.429, "structure_is_by_analogy": true}, {"formula": "Hf3Sn", "space_group": "I4/mmm", "share_of_atoms": 0.132, "formation_energy_eV_per_atom": -0.274, "structure_is_from": "the Materials Project"}], "energy_above_that_mixture_meV_per_atom": -24}, "measured": ["Measured at an unlisted temperature: a = 8.376 Å and c = 5.737 Å (Monatshefte für Chemie 91, 1174, 1960; COD 1523285). The relaxed volume is 0.2% larger. In the measured cell, the relaxed fractional coordinates put every atom within 0.07 Å of its measured place.", "Measured: volume 22.19 Å³/atom (diffraction).", "Measured: volume 21.79 Å³/atom (diffraction)."], "structure": {"cell": {"a": 8.407, "c": 5.705}, "sites": [["Hf", "4d", "1/3", "2/3", 0], ["Hf", "6g", 0.2456, 0, 0.25], ["Sn", "6g", 0.6075, 0, 0.25]], "relaxed_in": "r²SCAN", "before_relaxation": {"source": "a measured one from the Crystallography Open Database", "space_group": "P6_3/mcm", "cell": {"a": 8.376, "c": 5.737}, "sites": [["Hf", "4d", "1/3", "2/3", 0], ["Hf", "6g", 0.24, 0, 0.25], ["Sn", "6g", 0.615, 0, 0.25]]}}, "notes_on_the_results": {"notes": ["The relaxed crystal is itself among the listed phases, one from the Materials Project, and the Materials Project or the COD lists a sample in its space group.", "No lower state came from starting with parallel spins."]}, "run_times": {"relaxation_and_ground_state": ["r²SCAN single point, 5 runs (16 atoms): from 17 s (150 k-points, light settings) to 39 s (150 k-points, spin-polarised, light settings) on 4 vCPUs, summing to 2.4 min.", "r²SCAN relaxation (16 atoms, 175 k-points, 4 steps): 16 s on 16 vCPUs (AMD EPYC).", "r²SCAN single point with band energies (16 atoms, 175 k-points, bands at 78 k-points): 18 s on 16 vCPUs (AMD EPYC).", "r²SCAN single point with density of states (16 atoms, 80 k-points, 640-point k-mesh for the density of states): 10 s on 16 vCPUs (AMD EPYC).", "r²SCAN+SOC single point with density of states (16 atoms, 80 k-points, 640-point k-mesh for the density of states): 44 s on 16 vCPUs (AMD EPYC).", "Together these used 33 vCPU-minutes."]}}